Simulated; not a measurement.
{"formula": "Tl2AgCu2F7", "space_group": "I4/mmm", "property": "relaxed structure and formation energy", "method": {"name": "r²SCAN", "program": "our DFT code", "known_error": "On oxides and halides in our tests, it missed measured formation enthalpies by 0.07 eV per atom and volumes by 1% on average. Its competing phases and elements may have used any of our builds. Put on one zero, their energies agreed within 0.13 meV per atom in nine of ten, but about one magnetic run in fifty ended in another state."}, "notes": ["A learned potential took the relaxation's first steps, and DFT finished it. No distortion of lower symmetry was looked for, except any that an order of spins or orbitals brings, so the crystal may be unstable against one.", "The values with spin–orbit coupling rest on a further run, with no atom moved and the spins started along c. All the others leave it out. In our tests on six compounds, our DFT code and VASP differed by 0.01 eV per atom on average in the coupling's effect on the formation energy.", "The hull is built from a list of measured and predicted phases of these elements, in the same method. Most of those were relaxed by a learned potential and then loosely by DFT, which in a few left the potential's cell as it was.", "In our tests the cohesive energies of 22 transition metals missed by 0.4 eV per atom on average, and a compound carries its elements' errors in proportion.", "Without spin–orbit coupling, which lowers free atoms of Tl, Pb, Bi and Po, the cohesive energy is too high.", "The states at the Fermi level are averaged over about 0.1 eV.", "A label such as F1 counts that element's sites, in the structure's order.", "The formation energy is relative to hcp Tl, fcc Ag, fcc Cu and F₂ molecules.", "Our list of phases has no other structure of this formula, so none was compared.", "Without a U, r²SCAN can turn an insulating oxide or halide with moments into a metal.", "r²SCAN can give a metal moments that are too large, or that the real one lacks, and can choose the wrong order."], "caution": "Some of these results are doubtful; see the notes after them.", "structure": {"cell": {"a": 4.096, "c": 21.216}, "sites": [["Tl", "4e", 0, 0, 0.1802], ["Ag", "2a", 0, 0, 0], ["Cu", "4e", 0, 0, 0.4106], ["F", "2b", 0, 0, 0.5], ["F", "4e", 0, 0, 0.3206], ["F", "8g", 0, 0.5, 0.0864]], "relaxed_in": "r²SCAN", "before_relaxation": {"source": "a calculated one from the Alexandria database", "space_group": "I4/mmm", "cell": {"a": 4.116, "c": 21.886}, "sites": [["Tl", "4e", 0, 0, 0.1826], ["Ag", "2a", 0, 0, 0], ["Cu", "4e", 0, 0, 0.4097], ["F", "2b", 0, 0, 0.5], ["F", "4e", 0, 0, 0.3184], ["F", "8g", 0, 0.5, 0.088]]}}, "values": {"formation_energy_eV_per_atom": -1.744, "energy_above_hull_meV_per_atom": 43, "cohesive_energy_eV_per_atom": 3.49, "band_gap_eV": 0.0, "states_at_fermi_level_per_eV_per_atom": 0.14, "unenhanced_sommerfeld_coefficient_mJ_per_K2_per_mol_of_atoms": 0.34, "density_g_per_cm3": 7.25, "volume_Å3_per_atom": 14.83, "magnetic_order": "antiferromagnetic", "kind_of_order_is_decided_in_this_method": true, "net_moment_μB_per_formula_unit": 0.0, "formation_energy_with_spin_orbit_eV_per_atom": -1.711, "band_gap_with_spin_orbit_eV": 0.0, "states_at_fermi_level_with_spin_orbit_per_eV_per_atom": 0.14, "dimensions_of_bonding": 3, "is_polar": false, "nearest_neighbours_Å": {"Cu–F": 1.9, "Ag–F": 2.75, "Tl–F": 2.86}, "neighbours": {"Tl": "9 F (4 at 2.86, 4 at 2.90 and 1 at 2.98 Å)", "Ag": "12 F (8 at 2.75 and 4 at 2.90 Å) [AgF₁₂ cuboctahedron]", "Cu": "6 F (1 at 1.90, 1 at 1.91 and 4 at 2.05 Å) [CuF₆ octahedron]", "F1": "2 Cu at 1.90 Å (180° apart) and 4 Ag at 2.90 Å", "F2": "1 Cu at 1.91 Å and 5 Tl (4 at 2.90 and 1 at 2.98 Å)", "F3": "2 Cu at 2.05 Å (176° apart), 2 Ag at 2.75 Å and 2 Tl at 2.86 Å"}, "shortest_distances_of_other_pairs_Å": {"Ag–Cu": 3.46, "Tl–Cu": 3.48, "Cu–Cu": 3.8, "Tl–Ag": 3.82}, "lowest_mixture_of_other_formulas": [{"formula": "TlCuF3", "space_group": "I4/mcm", "share_of_atoms": 0.804, "formation_energy_eV_per_atom": -1.91, "structure_is_from": "our own calculations"}, {"formula": "Ag5F4", "space_group": "C2/m", "share_of_atoms": 0.107, "formation_energy_eV_per_atom": -1.064, "structure_is_from": "our own calculations"}, {"formula": "TlAg2F5", "space_group": "Pnma", "share_of_atoms": 0.048, "formation_energy_eV_per_atom": -1.617, "structure_is_from": "Alexandria"}, {"formula": "Ag2CuF4", "space_group": "P2_1/c", "share_of_atoms": 0.042, "formation_energy_eV_per_atom": -1.465, "structure_is_from": "our own calculations"}], "energy_above_that_mixture_meV_per_atom": 43}, "notes_on_the_results": {"notes": ["Through its 9 F, Tl shares faces with 4 Tl, 1 Ag and 4 Cu, edges with 4 Tl, and corners with 4 Tl, 4 Ag and 1 Cu. Through its 12 F, Ag shares faces with 2 Tl, 4 Ag and 8 Cu, and corners with 8 Tl and 4 Ag. Through its 6 F, Cu shares faces with 4 Tl and 4 Ag, and corners with 1 Tl and 5 Cu (Cu–F–Cu 176 to 180°).", "The Cu ions lie on a symmetry axis and, by a rough count from the net moment, may have their d level partly filled, and no run started from a Jahn–Teller distortion that alternates from ion to ion. So r²SCAN could have missed a gap that needs such a distortion, or an order of the orbitals or charges."]}, "run_times": {"relaxation_and_ground_state": ["The learned potential PET-MAD, first guess at the structure, which DFT may not use (12 atoms): 16 s on 4 vCPUs (AMD EPYC).", "Our DFT code, r²SCAN single point, 8 runs: from 10 s (12 atoms, 144 k-points, light settings) to 50 s (24 atoms, 72 k-points, spin-polarised, light settings) on 4 vCPUs (Intel Xeon), summing to 2.7 min.", "Our DFT code, r²SCAN single point, 4 runs (24 atoms, spin-polarised, light settings): from 13 s (72 k-points) to 25 s (100 k-points) on 16 vCPUs (Intel Xeon), summing to 73 s.", "Our DFT code, r²SCAN relaxation, 6 runs (spin-polarised): from 16 s (12 atoms, 576 k-points, 2 steps) to 61 s (24 atoms, 288 k-points, 2 steps) on 16 vCPUs (Intel Xeon), summing to 3.6 min.", "Our DFT code, r²SCAN single point with band energies (12 atoms, 576 k-points, bands at 119 k-points, spin-polarised): 31 s on 16 vCPUs (Intel Xeon).", "Our DFT code, r²SCAN single point with density of states (12 atoms, 147 k-points, 1,176-point k-mesh for the density of states, spin-polarised): 24 s on 16 vCPUs (Intel Xeon).", "Our DFT code, r²SCAN+SOC single point with density of states (12 atoms, 147 k-points, 1,176-point k-mesh for the density of states): 56 s on 16 vCPUs (Intel Xeon).", "Together these used 2.0 vCPU-hours."]}}